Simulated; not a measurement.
{"formula": "Cr5Ge3B", "space_group": "P6_3/mcm", "property": "magnetic ground state among collinear orders", "method": {"name": "r²SCAN", "program": "dft", "known_error": "On metals of V to Ni other than oxides and halides in our tests, it told rightly whether a magnet has a net moment or is an antiferromagnet in 82 of 96, made strong magnets' net moments 14% too large on average, and gave moments to 13 of 22 that have no magnetic order. Its competing phases and elements may have used any of our builds. Put on one zero, their energies agreed within 0.13 meV per atom in nine of ten, but about one magnetic run in fifty ended in another state."}, "notes": ["The moments are spins alone, and a site's is that within a sphere whose radius is about 0.4 of its atom's shortest bond.", "A label such as Cr1 counts that element's sites, in the structure's order.", "The polarisation is averaged over about 0.1 eV.", "Moments that are too large can reverse the polarisation's sign, as they do in iron.", "r²SCAN puts the magnetic metals Cr, Fe and Co too low in energy beside many of their compounds, so one that has been made can seem unstable, most of all where that element is among its competing phases.", "In our tests r²SCAN made most magnetic metals' net moments too large, a few by over half. A weak moment can be several times too large, and even a large one may not be real."], "caution": "Some of these results are doubtful; see the notes after them.", "structure": {"cell": {"a": 7.185, "c": 4.902}, "sites": [["Cr", "4d", "1/3", "2/3", 0], ["Cr", "6g", 0.2444, 0, 0.25], ["Ge", "6g", 0.6023, 0, 0.25], ["B", "2b", 0, 0, 0]], "relaxed_in": "r²SCAN", "starting_structure": "a calculated one from the Open Quantum Materials Database"}, "values": {"magnetic_order": "ferromagnetic", "kind_of_order_is_decided_in_this_method": true, "net_moment_μB_per_formula_unit": 7.49, "magnetisation_T": 0.8, "site_moments_μB": {"Cr1": 0.66, "Cr2": 2.01, "Ge": -0.11, "B": -0.21}, "spin_polarisation_at_fermi_level_percent": 46, "list_of_orders": [{"order": "parallel spins", "energy_meV_per_magnetic_atom": 0}, {"order": "spins opposed in half of the Cr2–Cr2 pairs at 3.02 Å (0.6 to 2.1 μB on only 4/5 of the Cr)", "energy_meV_per_magnetic_atom": 34}, {"order": "spins opposed in all of the Cr1–Cr1 pairs at 2.45 Å (1.7 to 2.3 μB on only 7/10 of the Cr)", "energy_meV_per_magnetic_atom": 69}]}, "ground_state": {"method": "r²SCAN", "program": "dft", "energy_above_hull_meV_per_atom": 99}, "notes_on_the_results": {"notes": ["By their coarse meshes of k-points, the list's energies can be several meV off.", "This is the lowest state found from 16 collinear starts. The list's distances and energies, per Cr, are from rougher runs with fewer k-points, on the structure relaxed from parallel spins. With the two compared states relaxed and with the full k-points, the best other state lies 27 meV per Cr higher. The list leaves out further states, from +113 up."]}}